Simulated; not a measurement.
{"formula": "Y3MgRuIr2Zn2", "space_group": "Amm2", "property": "plasma frequency and Fermi velocity", "method": {"name": "r²SCAN", "program": "The DFT code and BoltzTraP2 26.3.1", "known_error": "In our tests on 28 metals, its plasma frequencies missed the measured ones by 13% in the median and were mostly too high, most of all in the magnets Fe and FeSn, at 1.7 and 2.6 times the measured."}, "notes": ["BoltzTraP2 interpolated the bands from 3275 irreducible k-points. The sums over the Fermi surface are at 300 K, without spin–orbit coupling, averaged over magnetic domains. The plasma frequency is Drude's, unscreened. All electrons are taken to have one mean free path λ, which isn't calculated. Correlations that make electrons heavier are left out.", "These are the figures of the magnetic order that is given, and can change much with that order."], "caution": "The crystal's structure or ground state is in some doubt; see the notes after the results.", "values": {"plasma_frequency_eV": 2.85, "rms_fermi_velocity_1e5_m_per_s": 4.13, "resistivity_times_mean_free_path_1e-16_ohm_m2": 28.1, "lowest_plasma_frequency_eV": 2.46, "highest_plasma_frequency_eV": 3.27, "resistivity_times_mean_free_path_along_best_axis_1e-16_ohm_m2": 23.6, "resistivity_times_mean_free_path_along_worst_axis_1e-16_ohm_m2": 31.9}, "structure": {"cell": {"a": 3.899, "b": 12.443, "c": 7.163}, "sites": [["Y", "2a", 0, 0, 0], ["Y", "4d", 0, 0.2087, 0.3997], ["Mg", "2b", 0.5, 0, 0.3594], ["Ru", "2a", 0, 0, 0.617], ["Ir", "4e", 0.5, 0.1673, 0.1042], ["Zn", "4e", 0.5, 0.1247, 0.7229]], "relaxed_in": "r²SCAN", "starting_structure": "a calculated one from the Open Quantum Materials Database"}, "ground_state": {"method": "r²SCAN", "program": "dft", "energy_above_hull_meV_per_atom": 37, "magnetic_order": "antiferromagnetic", "kind_of_order_is_decided_in_this_method": false}, "notes_on_the_results": {"notes": ["The plasma frequency is 3.27 eV along c, 2.75 along b and 2.46 along a, with a root mean square of 2.85. On their own k-mesh, these sums have 0.35 states per eV and atom at the Fermi level.", "The resistivity times λ is 23.6 × 10⁻¹⁶ Ω m² along c, 30.3 along a and 31.9 along b, with a harmonic mean of 28.1.", "The remaining notes are on the crystal's structure and ground state.", "The magnetic order is undecided, since the lowest states are too close to rank with confidence. DFT often gives a metal weak moments that the real one lacks, so this one's may not be real."]}, "run_times": {"this_property": ["r²SCAN single point with band energies, 18 runs (18 atoms, 264 k-points, spin-polarised): from 81 s (bands at 64 k-points) to 3.4 min (bands at 320 k-points) on 16 vCPUs (AMD EPYC), summing to 45 min.", "BoltzTraP2, band interpolation and Boltzmann transport, 4 runs (18 atoms): from 5 s (20 bands, 64 irreducible k-points) to 17 s (22 bands, 1,210 irreducible k-points) on 4 vCPUs (AMD EPYC), summing to 36 s.", "BoltzTraP2, band interpolation and Boltzmann transport (18 atoms, 22 bands, 3,275 irreducible k-points): 29 s on 32 vCPUs (AMD EPYC).", "Together these used 12 vCPU-hours."]}}